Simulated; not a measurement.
{"material": "an amorphous solid of 22.8% PbO, 5.8% Bi₂O₃, 13.0% Al₂O₃, 58.5% SiO₂ by moles", "nominal_atomic_percent": {"Al": 8.25, "Bi": 3.66, "O": 62.27, "Pb": 7.23, "Si": 18.59}, "how_its_cells_were_made": "The learned potential PET-MAD-S 1.6 cooled 6 melts of about 100 atoms (starting temperature 3800 to 4400 K) at 83 to 97 K/ps, with its pressure corrected to DFT's, to 45% of their starting temperature, and then to 300 K in a few ps. VASP, in r²SCAN+rVV10 without spin, then relaxed each glass's atoms and volume at 0 K. Springs kept the hot anions from pairing. So fast a quench leaves more disorder than a real glass has, and the composition may really crystallise or unmix.", "cell": "Number 2 of 6. One cell's values scatter about the glass's.", "atoms_in_the_cell": {"Al": 8, "Bi": 4, "O": 63, "Pb": 7, "Si": 19}, "structure": {"method": "A learned potential's quench, last relaxed in r²SCAN+rVV10 by our DFT code.", "cubic_cell_side_angstrom": 11.461, "positions_angstrom": {"Al": [[3.7, 2.31, 1.06], [7.42, 8.62, 0.41], [1.16, 1.69, 11.01], [2.28, 8.57, 5.45], [6.7, 2.56, 0.95], [3.21, 2.87, 8.64], [11.12, 7.86, 4.0], [10.2, 0.02, 9.52]], "Bi": [[4.35, 5.61, 7.49], [3.67, 0.08, 5.0], [5.2, 8.41, 3.25], [0.67, 4.65, 9.23]], "O": [[0.08, 4.97, 11.27], [2.06, 7.93, 9.75], [5.41, 1.69, 4.96], [8.37, 0.14, 4.66], [8.26, 9.29, 3.3], [10.09, 9.94, 8.69], [4.56, 7.68, 10.55], [10.12, 4.27, 2.04], [0.14, 0.52, 10.31], [7.94, 6.78, 5.56], [4.54, 11.0, 6.86], [1.22, 7.59, 4.57], [9.09, 8.7, 0.9], [3.25, 5.64, 9.42], [5.3, 3.9, 3.35], [2.59, 10.15, 8.55], [10.89, 3.11, 6.94], [5.61, 6.25, 4.34], [7.74, 9.35, 5.92], [5.81, 7.07, 8.21], [4.03, 1.75, 2.71], [9.69, 1.12, 8.24], [6.92, 4.28, 0.93], [7.04, 8.43, 10.14], [3.39, 4.0, 0.92], [6.5, 4.54, 5.99], [1.06, 3.81, 5.04], [2.39, 3.85, 7.35], [10.12, 8.5, 5.3], [3.54, 4.53, 5.13], [8.71, 11.06, 10.42], [3.78, 8.76, 4.55], [5.23, 1.88, 0.25], [1.82, 2.99, 9.82], [8.82, 5.94, 11.41], [8.34, 3.41, 7.78], [2.73, 1.88, 5.7], [0.37, 2.57, 0.86], [6.47, 5.84, 10.39], [10.32, 3.55, 9.38], [6.78, 7.13, 1.15], [1.79, 10.29, 5.6], [7.98, 5.09, 3.62], [2.61, 6.5, 0.44], [6.96, 10.35, 0.7], [11.0, 1.58, 4.77], [9.21, 7.82, 7.57], [8.01, 1.54, 0.45], [9.31, 11.11, 1.66], [10.24, 6.49, 3.37], [0.48, 8.54, 7.77], [10.89, 9.18, 2.8], [6.02, 10.18, 4.11], [3.57, 5.88, 2.79], [5.06, 10.78, 9.41], [10.0, 4.04, 4.65], [3.39, 1.18, 8.61], [2.67, 1.15, 0.26], [6.71, 1.96, 2.63], [4.8, 3.66, 8.32], [1.2, 4.89, 2.08], [10.52, 7.3, 9.63], [2.83, 7.94, 7.07]], "Pb": [[6.38, 2.46, 7.06], [9.12, 1.64, 3.17], [8.66, 5.54, 9.05], [11.16, 11.01, 5.99], [7.21, 10.26, 8.59], [10.83, 7.14, 0.4], [4.47, 11.11, 0.12]], "Si": [[8.2, 11.43, 0.43], [9.62, 5.03, 3.41], [11.12, 3.07, 5.33], [2.03, 8.66, 8.28], [4.44, 5.1, 3.91], [9.46, 9.56, 2.23], [10.48, 8.41, 8.48], [7.09, 5.56, 4.92], [5.93, 7.26, 9.79], [7.28, 5.74, 0.4], [0.06, 4.09, 1.19], [3.13, 6.9, 10.42], [8.77, 8.08, 6.03], [7.59, 10.23, 4.5], [2.45, 3.44, 5.77], [2.69, 5.28, 1.54], [5.37, 2.27, 3.48], [9.76, 2.72, 8.08], [3.87, 11.15, 8.32]]}}, "density": {"method": "The volume that VASP's r²SCAN+rVV10 gave after the learned potential's quench.", "known_error": "It was 4% from the measured density (root mean square) in 45 oxide glasses and dense films.", "g_per_cm3": 4.46}, "thermal_conductivity": {"method": "Calculated by the harmonic theory of Allen and Feldman, in r²SCAN+rVV10 without spin, by our plane-wave PAW DFT code. That relaxed the cell's atoms again at its volume, to 0.003 eV/Å, and found its force constants by perturbation theory, at 500 eV and Γ. They were interpolated to 4×4×4 wavevectors, with the long-ranged forces of the Born charges. A mode's diffusivity sums its couplings to the others by the heat flux, and we gave that sum's delta function a Gaussian's standard deviation of 1.3 meV, which is four spacings of the lower half of the modes. The modes have Bose–Einstein statistics, and the structure is frozen at every temperature. Anharmonicity, the long free paths of sound waves, any electrons' heat and a film's interfaces are left out.", "known_error": "It usually reads low, and it failed its check on films. For about 55 bulk oxide glasses at room temperature, it gave a median 0.8 of the measured value, and 0.65 to 1.1 for eight in ten. About a quarter of those were measured as diffusivities, which we multiplied by our own heat capacities. For 19 oxide and nitride films the median was 0.8 too, but that range was 0.5 to 1.6, and it predicted the changes between one laboratory's films no better than assuming none. In–Zn and In–Ga–Zn oxides read 0.45 to 0.75, and no oxide of Hf or Zr could be checked. Other temperatures are nearly unchecked, and the cold values can be much lower still, as Si₃N₄'s was at 100 K.", "at_300_k_w_per_m_k": 0.605, "along_x_y_and_z_at_300_k_w_per_m_k": [0.627, 0.61, 0.579], "by_temperature_w_per_m_k": {"100 K": 0.313, "150 K": 0.425, "200 K": 0.504, "250 K": 0.562, "300 K": 0.605, "400 K": 0.663, "500 K": 0.699, "600 K": 0.722}}, "dielectric_response": {"method": "Perturbation theory in r²SCAN+rVV10 by our DFT code, on a shifted 2×2×2 mesh, with the ions' part from the harmonic modes at Γ. One soft mode can dominate that part in a cell.", "known_error": "These weren't themselves checked against measurements. In 356 oxide cells both constants were a median 2% above those of a method in VASP, whose static constant erred by about 25% against measured oxides. That one was 1.6 to 1.8 times too high for five of nine films with much La or Zr, and only 0.4 to 0.6 of the four highest measured constants, those of Nb₂O₅, SrTa₂O₆, LaLuO₃ and a bismuth borate.", "electronic_dielectric_constant": 3.02, "static_dielectric_constant": 10.0, "mean_born_charges_e": {"Al": 2.72, "Bi": 3.68, "O": -1.89, "Pb": 2.87, "Si": 3.28}}, "run_times": ["r²SCAN+rVV10 relaxation, perturbation theory with a field and Allen–Feldman sums in our DFT code (101 atoms): 517 s on 16 vCPUs (AMD EPYC)."]}